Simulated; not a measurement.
{"formula": "TlInSnCl6", "space_group": "P312", "property": "spin–orbit splittings at the band edges", "method": {"name": "r²SCAN with spin–orbit coupling", "program": "dft", "known_error": "In our tests on 11 semiconductors with no atom heavier than tellurium, r²SCAN's split-off energies were typically 5% under the measured ones (in Carrier and Wei, arXiv:cond-mat/0403409), while its gaps are usually too narrow, and its spin splittings have had only one test against measurement (Sakano et al., arXiv:1205.3005)."}, "notes": ["The bands, and so the gap, were made self-consistent with spin–orbit coupling, with no atom moved.", "Coordinates of k are in the reciprocal axes of the conventional cell.", "The remaining notes are on the crystal's structure and ground state.", "Without spin–orbit coupling, the gap in r²SCAN+rVV10 of a halide of Tl or Pb is typically about 10% too narrow.", "With spin–orbit coupling a gap in r²SCAN+rVV10 is usually too narrow, so it needn't be nearer the real one than the gap without."], "structure": {"cell": {"a": 7.06, "c": 6.498}, "sites": [["Tl", "1a", 0, 0, 0], ["In", "1d", "1/3", "2/3", 0.5], ["Sn", "1f", "2/3", "1/3", 0.5], ["Cl", "6l", 0.033, 0.3857, 0.2719]], "relaxed_in": "r²SCAN+rVV10", "starting_structure": "a calculated one from the Alexandria database"}, "values": {"r²SCAN_gap_without_the_coupling_eV": 2.84, "r²SCAN_gap_with_the_coupling_eV": 2.7, "valence_top_at": "Γ", "conduction_bottom_at": "near k = (0.33, 0.33, 0.25)", "valence_spin_splitting_meV": 0, "valence_spin_splitting_coefficient_α_eV_Å": "under 0.05", "conduction_spin_splitting_meV": 190}, "ground_state": {"method": "r²SCAN+rVV10", "program": "dft", "energy_above_hull_meV_per_atom": 53, "magnetic_order": "none"}, "notes_on_the_results": {"notes": ["Without the coupling, neither edge is a threefold level that lies clear of the other bands, so no split-off energy is given.", "Spins at the valence edge: the band's two branches lie within 1 meV of each other. Near Γ they have no splitting that is linear in k, or one with a coefficient under 0.05 eV Å. The fit gives about 0.045, which is too small to be resolved here.", "Spins at the conduction edge: the band's two branches lie 194 meV apart, with their spins along [0 0 1]. The edge is a valley away from the k-points at which time reversal makes them meet, so it has no linear coefficient. Of such points the band comes nearest to the edge at L, 372 meV higher, near which its branches part by 2αk, with α of 0.56 eV Å roughly along [0 3 −2], 0.28 along [2 1 0], and next to nothing at right angles to both."]}, "run_times": {"this_property": ["r²SCAN single point, 2 runs (9 atoms): 12 s (4×4×4 k-mesh) and 22 s (150 k-points) on 4 vCPUs (Intel Xeon).", "r²SCAN single point with band energies, 2 runs (9 atoms, 4×4×4 k-mesh): 13 s (bands at 10 k-points) and 24 s (bands at 49 k-points) on 4 vCPUs (Intel Xeon).", "r²SCAN+SOC single point with band energies (9 atoms, 4×4×4 k-mesh, with a search for the band edges over many further k-points): 26 s on 16 vCPUs (Intel Xeon).", "Together these used 12 vCPU-minutes."]}}